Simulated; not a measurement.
{"formula": "TlBa2CuO5", "space_group": "P4/mmm", "property": "plasma frequency and Fermi velocity", "method": {"name": "r²SCAN", "program": "The DFT code and BoltzTraP2 26.3.1", "known_error": "In our tests on 28 metals, its plasma frequencies missed the measured ones by 13% in the median and were mostly too high, most of all in the magnets Fe and FeSn, at 1.7 and 2.6 times the measured."}, "notes": ["BoltzTraP2 interpolated the bands from 360 irreducible k-points. The sums over the Fermi surface are at 300 K, without spin–orbit coupling. The plasma frequency is Drude's, unscreened. All electrons are taken to have one mean free path λ, which isn't calculated. Correlations that make electrons heavier are left out.", "These are the figures of the magnetic order that is given, and can change much with that order.", "The remaining notes are on the crystal's structure and ground state.", "r²SCAN binds monovalent Cu in oxides too weakly against divalent Cu and the metal, by about 0.1 eV for each Cu atom in our test against measurement. So it makes Cu₂O unstable against CuO and Cu, though the real one is stable.", "Without a U, r²SCAN can turn an insulating oxide or halide with moments into a metal.", "r²SCAN can give a metal moments that are too large, or that the real one lacks, and can choose the wrong order."], "caution": "The crystal's structure or ground state is in some doubt; see the notes after the results.", "structure": {"cell": {"a": 3.776, "c": 9.682}, "sites": [["Tl", "1a", 0, 0, 0], ["Ba", "2h", 0.5, 0.5, 0.2817], ["Cu", "1b", 0, 0, 0.5], ["O", "1c", 0.5, 0.5, 0], ["O", "2e", 0, 0.5, 0.5], ["O", "2g", 0, 0, 0.2116]], "relaxed_in": "r²SCAN", "starting_structure": "a calculated one from the Materials Project"}, "values": {"plasma_frequency_eV": 2.24, "rms_fermi_velocity_1e5_m_per_s": 2.75, "resistivity_times_mean_free_path_1e-16_ohm_m2": 30.0, "lowest_plasma_frequency_eV": 0.81, "highest_plasma_frequency_eV": 2.68, "resistivity_times_mean_free_path_along_best_axis_1e-16_ohm_m2": 21.3, "resistivity_times_mean_free_path_along_worst_axis_1e-16_ohm_m2": 162, "spin_polarisation_of_current_percent": -42}, "ground_state": {"method": "r²SCAN", "program": "dft", "energy_above_hull_meV_per_atom": 67, "magnetic_order": "ferromagnetic", "kind_of_order_is_decided_in_this_method": false}, "notes_on_the_results": {"notes": ["The plasma frequency is 2.68 eV in the ab plane and 0.81 along c, with a root mean square of 2.24.", "The resistivity times λ is 21.3 × 10⁻¹⁶ Ω m² in the ab plane and 162 along c, with a harmonic mean of 30.0.", "The mean plasma frequency is 1.21 eV for the majority spin and 1.89 eV for the minority spin, which add in squares. In these sums the two spins have 0.05 and 0.34 states per eV and atom, with root-mean-square velocities of 4.15 and 2.48 × 10⁵ m/s. With one relaxation time, the current's spin polarisation is 42%, in favour of the minority spin.", "The remaining notes are on the crystal's structure and ground state.", "The magnetic order is undecided, since the lowest states are too close to rank with confidence."]}, "run_times": {"this_property": ["r²SCAN single point with band energies, 5 runs (9 atoms, 648 k-points, spin-polarised): from 23 s (bands at 360 k-points) to 56 s (bands at 72 k-points) on 16 vCPUs, summing to 2.9 min.", "BoltzTraP2, band interpolation and Boltzmann transport, 3 runs (9 atoms, 11 bands): from 5 s (147 irreducible k-points) to 6 s (360 irreducible k-points) on 4 vCPUs (AMD EPYC), summing to 17 s.", "Together these used 47 vCPU-minutes."]}}